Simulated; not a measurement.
{"formula": "La2ScMgO", "space_group": "P4/mmm", "property": "plasma frequency and Fermi velocity", "method": {"name": "r²SCAN", "program": "The DFT code and BoltzTraP2 26.3.1", "known_error": "In our tests on 28 metals, its plasma frequencies missed the measured ones by 13% in the median and were mostly too high, most of all in the magnets Fe and FeSn, at 1.7 and 2.6 times the measured."}, "notes": ["BoltzTraP2 interpolated the bands from 165 irreducible k-points. The sums over the Fermi surface are at 300 K, without spin–orbit coupling. The plasma frequency is Drude's, unscreened. All electrons are taken to have one mean free path λ, which isn't calculated. Correlations that make electrons heavier are left out."], "structure": {"cell": {"a": 5.402, "c": 4.175}, "sites": [["La", "2e", 0, 0.5, 0.5], ["Sc", "1a", 0, 0, 0], ["Mg", "1c", 0.5, 0.5, 0], ["O", "1b", 0, 0, 0.5]], "relaxed_in": "r²SCAN", "starting_structure": "a calculated one from the Alexandria database"}, "values": {"plasma_frequency_eV": 3.01, "rms_fermi_velocity_1e5_m_per_s": 2.91, "resistivity_times_mean_free_path_1e-16_ohm_m2": 17.2, "lowest_plasma_frequency_eV": 2.88, "highest_plasma_frequency_eV": 3.26, "resistivity_times_mean_free_path_along_best_axis_1e-16_ohm_m2": 16.2, "resistivity_times_mean_free_path_along_worst_axis_1e-16_ohm_m2": 17.8}, "ground_state": {"method": "r²SCAN", "program": "dft", "energy_above_hull_meV_per_atom": 20, "magnetic_order": "none"}, "notes_on_the_results": {"notes": ["The plasma frequency is 2.88 eV in the ab plane and 3.26 along c, with a root mean square of 3.01. On their own k-mesh, these sums have 1.00 states per eV and atom at the Fermi level.", "The resistivity times λ is 17.8 × 10⁻¹⁶ Ω m² in the ab plane and 16.2 along c, with a harmonic mean of 17.2."]}, "run_times": {"this_property": ["r²SCAN single point with band energies, 3 runs (5 atoms, 350 k-points): from 10 s (bands at 70 k-points) to 18 s (bands at 320 k-points) on 4 vCPUs (AMD EPYC), summing to 41 s.", "BoltzTraP2, band interpolation and Boltzmann transport, 2 runs (5 atoms, 4 bands): 3 s (70 irreducible k-points) and 3 s (165 irreducible k-points) on 4 vCPUs (AMD EPYC).", "Together these used 3.1 vCPU-minutes."]}}